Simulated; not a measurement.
{"formula": "Rb2Cu3NiF12", "space_group": "R-3m", "property": "magnetic ground state among collinear orders", "method": {"name": "r²SCAN+U (U = 2.4 eV on Ni)", "program": "dft", "known_error": "On oxides and halides with a U in our tests, it told rightly whether a magnet has a net moment or is an antiferromagnet in 158 of 184, missed measured ordered moments by 0.3 μB on average, and gave an order to 10 of 11 that really have none. Its competing phases and elements may have used any of our builds. Put on one zero, their energies agreed within 0.13 meV per atom in nine of ten, but about one magnetic run in fifty ended in another state."}, "notes": ["The moments are spins alone, and a site's is that within a sphere whose radius is about 0.4 of its atom's shortest bond.", "A label such as F1 counts that element's sites, in the structure's order.", "Moments that are too large can reverse the polarisation's sign, as they do in iron."], "caution": "Some of these results are doubtful; see the notes after them.", "structure": {"cell": {"a": 7.204, "c": 17.262}, "sites": [["Rb", "6c", 0, 0, 0.3739], ["Cu", "9d", 0.5, 0, 0.5], ["Ni", "3a", 0, 0, 0], ["F", "18h", 0.1299, 0.8701, 0.1876], ["F", "18h", 0.1353, 0.8647, 0.9398]], "relaxed_in": "r²SCAN+U (U = 2.4 eV on Ni)", "starting_structure": "a calculated one from the Alexandria database"}, "values": {"magnetic_order": "ferrimagnetic", "kind_of_order_is_decided_in_this_method": false, "net_moment_μB_per_formula_unit": 0.34, "magnetisation_T": 0.015, "site_moments_μB": {"Cu": [1.03, -1.05], "Ni": 1.72, "F1": [-0.01, -0.14], "F2": [0.12, -0.07]}, "spin_polarisation_at_fermi_level_percent": -52, "list_of_orders": [{"order": "Cu opposed to Ni (spins opposed in all of the Cu–Ni pairs at 3.54 Å, none of the Cu–Cu pairs at 3.60 Å and none at 6.11 Å)", "energy_meV_per_magnetic_atom": -31}, {"order": "the ground state's order (spins opposed in 2/3 of the Cu–Ni pairs at 3.54 Å, 2/3 of the Cu–Cu pairs at 3.60 Å and 2/3 at 6.11 Å)", "energy_meV_per_magnetic_atom": -29}, {"order": "spins opposed in 2/3 of the Cu–Ni pairs at 3.54 Å, 2/3 of the Cu–Cu pairs at 3.60 Å and 1/3 at 6.11 Å", "energy_meV_per_magnetic_atom": -22}, {"order": "parallel spins", "energy_meV_per_magnetic_atom": 0}]}, "ground_state": {"method": "r²SCAN+U", "program": "dft", "energy_above_hull_meV_per_atom": 0}, "notes_on_the_results": {"notes": ["By their coarse meshes of k-points, the list's energies can be several meV off.", "The polarisation is averaged over about 0.1 eV, and is negative since it favours the minority spin.", "The magnetic order is undecided, since the lowest states are too close to rank with confidence. One of them has a net moment of 3.0 μB per formula unit, and the values are for another. Spins are opposed in 2/3 of the Cu–Ni pairs at 3.55 Å and in 2/3 of the Cu–Cu pairs at 3.60 Å.", "This is the lowest state found from nine collinear starts. The list's distances and energies, per Cu or Ni atom, are from rougher runs with fewer k-points, on the structure relaxed from parallel spins. With the two compared states relaxed and with the full k-points, this state lies 32 meV per Cu or Ni atom below parallel spins. The order that is lowest in the list has no final run to set against this one, so the pattern of the opposed spins is in doubt. The list leaves out further states, from −20 up.", "In its magnetic order, a distortion strains the crystal by up to 1.0% and shifts atoms by up to 0.03 Å, which is averaged out in the structure that is given. Before that averaging, 2/3 of Cu has 6 F (4 at 1.89 and 2 at 1.94 Å) and 1/3 has 6 F (2 at 1.87 and 4 at 1.94 Å).", "The electrons with a U may settle in several states, and this is the lowest that a search found in this cell.", "The ground state's Fermi level lies about 0.4 eV above a gap of about 0.6 eV, with 1 electron between them for every 18 atoms. It isn't a half-metal: the minority spin has a gap of 0.88 eV, but the Fermi level lies 0.09 eV above it.", "The crystal comes out as a metal with its U, which suits insulators: a U favours moments, and an order of charges or orbitals that would open a gap can be missed."]}}